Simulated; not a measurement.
{"formula": "Mg2Sn3O8", "space_group": "P6_3mc", "property": "Seebeck coefficient against doping and temperature", "of": {"carriers": "holes"}, "method": {"name": "Boltzmann equation at a constant relaxation time, on r²SCAN's bands with spin–orbit coupling", "program": "The DFT code and BoltzTraP2 26.3.1", "known_error": "In our only tests with gaps over 1 eV in r²SCAN, on three oxides and TiCoSb, whose gaps reach 2.2 eV, it fell short of all 14 measured coefficients, typically by a third. Our checks add no k-points between the lines that a note describes, so a value can occasionally be off by several times what they show, above all where many bands cross near an edge, as in a supercell."}, "notes": ["Each mass is that of one parabolic band with as many holes and the same conductivity or Seebeck coefficient.", "The values without an axis are for grains of all orientations side by side.", "While one sign of carrier conducts, the coefficient depends on how the relaxation time changes with energy, and not on its length. The second set of values has scattering in proportion to the density of states, which in doped crystals missed measurements by more, nearly always falling short, and sometimes had the wrong sign.", "Doping only moves the Fermi level in the static crystal's bands, which is crude at 10²¹ per cm³. Phonon drag and polarons are left out, and whether the crystal can be so doped or so heated isn't calculated.", "The remaining notes are on the crystal's structure and ground state.", "The gap in r²SCAN is typically 20 to 30% too narrow, by our tests."], "caution": "Some of these results are doubtful; see the notes after them.", "structure": {"cell": {"a": 6.245, "c": 9.33}, "sites": [["Mg", "2b", "1/3", "2/3", 0], ["Mg", "2b", "1/3", "2/3", 0.3733], ["Sn", "6c", 0.1644, 0.8356, 0.6597], ["O", "2a", 0, 0, 0.0455], ["O", "2b", "1/3", "2/3", 0.7798], ["O", "6c", 0.1692, 0.8308, 0.2618], ["O", "6c", 0.4817, 0.5183, 0.5326]], "relaxed_in": "r²SCAN", "starting_structure": "a calculated one from the Materials Project"}, "values": {"net_doping_per_cm3": [1e+18, 1e+19, 1e+20, 1e+21], "seebeck_coefficient_microvolt_per_K": {"300 K": [766, 568, 371, 187], "600 K": [850, 652, 453, 257], "900 K": [888, 690, 491, 294]}, "seebeck_coefficient_with_scattering_by_density_of_states_microvolt_per_K": {"300 K": [692, 493, 296, 111], "600 K": [806, 607, 410, 218], "900 K": [876, 677, 479, 286]}, "seebeck_coefficient_by_axis_microvolt_per_K": {"a": {"300 K": [760, 562, 365, 177], "600 K": [855, 657, 459, 264], "900 K": [907, 709, 511, 314]}, "c": {"300 K": [769, 571, 374, 193], "600 K": [847, 649, 451, 254], "900 K": [877, 678, 480, 281]}}, "conductivity_over_relaxation_time_1e18_per_ohm_m_s": {"300 K": [0.0044, 0.044, 0.43, 3.7], "600 K": [0.0024, 0.024, 0.23, 2.2], "900 K": [0.0017, 0.017, 0.17, 1.6]}, "conductivity_over_relaxation_time_by_axis_1e18_per_ohm_m_s": {"a": {"300 K": [0.0024, 0.023, 0.23, 2.0], "600 K": [0.0012, 0.012, 0.12, 1.2], "900 K": [0.00095, 0.0095, 0.094, 0.91]}, "c": {"300 K": [0.0084, 0.084, 0.82, 7.2], "600 K": [0.0046, 0.046, 0.45, 4.3], "900 K": [0.0032, 0.032, 0.32, 3.0]}}, "fermi_level_below_the_valence_band_top_eV": {"300 K": [-0.17, -0.11, -0.05, 0.02], "600 K": [-0.41, -0.29, -0.17, -0.05], "900 K": [-0.67, -0.49, -0.31, -0.13]}, "conductivity_mass_in_electron_masses": {"300 K": [6.5, 6.5, 6.6, 7.6], "600 K": [12, 12, 12, 13], "900 K": [17, 17, 17, 17]}, "seebeck_mass_in_electron_masses": {"300 K": [8.3, 8.3, 8.3, 8.6], "600 K": [7.9, 7.9, 7.9, 7.8], "900 K": [7.1, 7.1, 7.1, 6.9]}, "highest_power_factor_over_relaxation_time_1e10_W_per_m_K2_s": {"300 K": 13, "600 K": 14, "900 K": 14}, "doping_at_that_power_factor_per_cm3": {"300 K": 1e+21, "600 K": 1e+21, "900 K": 1e+21}, "seebeck_coefficient_at_that_power_factor_microvolt_per_K": {"300 K": 187, "600 K": 257, "900 K": 294}, "gap_of_these_bands_eV": 2.89}, "ground_state": {"method": "r²SCAN", "program": "dft", "energy_above_hull_meV_per_atom": 67, "magnetic_order": "none"}, "notes_on_the_results": {"notes": ["The holes are so heavy that they may hop rather than move in bands, which the calculation assumes.", "The bands have a gap of 2.89 eV, against a gap of 2.89 eV without spin–orbit coupling.", "Within 0.3 eV of their top, the valence bands have maxima at Γ (one valley, shared by 2 bands), at a point near k = (0.15, 0.15, 0) (one valley, 0.09 eV lower), at L (3 valleys, 0.10 eV lower), at M (3 valleys, 0.14 eV lower) and further off at other points. Here k is in the reciprocal axes of the conventional cell. Valleys with a barrier of under 15 meV between them count as one. Where two bands cross, the interpolation can make the crossing look like a valley.", "The sums count the calculated bands' states within 1.2 eV of the band edges, with BoltzTraP2's limit on the Fermi function's argument (fd._FD_XMAX) set to 60. For the second set, our script finds the mean squared velocity at each energy in bins of 0.005 meV, on up to eight randomly shifted k-meshes.", "BoltzTraP2 interpolated the bands from 135 k-points that symmetry leaves distinct, and misses further points near the edges by about 1 meV. The crystal's lattice planes lie up to 9.3 Å apart, so each k-point near a band edge was put on a line of 16 across the zone, at right angles to those planes. As a check, the sums were repeated with lines of half as many, and with a Fourier series that is smoother from one line to the next, each time with other random shifts. That changes the given tables of Seebeck coefficients and conductivities by 4% or less, with a coefficient's size taken as at least 86 μV/K and at most 500.", "The highest power factor is sought among the dopings of 10¹⁷ to 10²¹ per cm³ that give the coefficient the carriers' own sign, and leave the Fermi level within 0.5 eV of the gap. At 300, 600 and 900 K it is still rising at one of those limits.", "The remaining notes are on the crystal's structure and ground state.", "Learned potentials relaxed some other structures of this formula and put them higher, and DFT didn't calculate them, so one may still be lower."]}, "run_times": {"this_property": ["r²SCAN+SOC single point with band energies, 3 runs (26 atoms, 48 k-points): from 18 s (bands at 13 k-points) to 44 s (bands at 49 k-points) on 16 vCPUs, summing to 88 s.", "r²SCAN+SOC single point with band energies (26 atoms, 48 k-points, bands at 86 k-points): 2.0 min on 16 vCPUs (Intel Xeon).", "BoltzTraP2, band interpolation and Boltzmann transport, 3 runs (26 atoms, 48 bands): from 33 s (99 irreducible k-points) to 36 s (135 irreducible k-points) on 4 vCPUs (AMD EPYC), summing to 1.7 min.", "BoltzTraP2, band interpolation and search for valleys (26 atoms, 48 bands, 55 irreducible k-points): 3 s on 4 vCPUs (AMD EPYC).", "Together these used 63 vCPU-minutes."]}}